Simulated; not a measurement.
{"formula": "La2CoNi3Sb4", "space_group": "P-4m2", "property": "Bader charges", "method": {"name": "r²SCAN, with Bader's analysis of the density", "program": "our DFT code", "known_error": "In our tests on over 100 crystals, our DFT code's and VASP's mean charges of an element differed by 0.01 e in the median, and by about 0.3 e at most, in perchlorates, where our DFT code's match a calculation with all the electrons."}, "notes": ["Sites are numbered by element in the order of the structure's list, and are given only where an element's atoms differ by 0.05 e or more.", "A Bader charge is not an oxidation state: in a salt it's usually smaller, and in an alloy it also counts how the atoms share the space.", "Our own script averages the atoms' charges, and gives any maximum of the density on a bond between two like atoms of a non-metal or metalloid to those atoms.", "Electrons between the atoms, as in an electride, count as an atom's unless the density has a maximum there.", "The values leave out spin–orbit coupling.", "The remaining notes are on the crystal's structure and ground state.", "r²SCAN puts the magnetic metals Cr, Fe and Co too low in energy beside many of their compounds, so one that has been made can seem unstable, most of all where that element is among its competing phases.", "r²SCAN can give a metal moments that are too large, or that the real one lacks, and can choose the wrong order."], "caution": "The crystal's structure or ground state is in some doubt; see the notes after the results.", "structure": {"cell": {"a": 4.493, "c": 10.088}, "sites": [["La", "2g", 0, 0.5, 0.24], ["Co", "1a", 0, 0, 0], ["Ni", "1b", 0.5, 0.5, 0], ["Ni", "2g", 0, 0.5, 0.6192], ["Sb", "1c", 0.5, 0.5, 0.5], ["Sb", "1d", 0, 0, 0.5], ["Sb", "2g", 0, 0.5, 0.8702]], "relaxed_in": "r²SCAN", "starting_structure": "a calculated one from the Alexandria database"}, "values": {"mean_charges_e": {"La": 1.53, "Co": -0.15, "Ni": -0.42, "Sb": -0.41}, "charges_of_unlike_sites_e": {"Ni1": -0.35, "Ni2": -0.45, "Sb1": -0.22, "Sb2": -0.21, "Sb3": -0.61}, "mean_basin_volumes_Å3": {"La": 22.2, "Co": 15.3, "Ni": 15.3, "Sb": 24.5}}, "ground_state": {"method": "r²SCAN", "program": "our DFT code", "energy_above_hull_meV_per_atom": 32, "magnetic_order": "antiferromagnetic", "kind_of_order_is_decided_in_this_method": false}, "notes_on_the_results": {"notes": ["The remaining notes are on the crystal's structure and ground state.", "The magnetic order is undecided, since the lowest states are too close to rank with confidence."]}, "run_times": {"this_property": ["Our DFT code, r²SCAN single point with Bader charges (20 atoms, 256 k-points, spin-polarised): 83 s on 16 vCPUs (AMD EPYC)."]}}